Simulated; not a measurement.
{"material": "amorphous Lu₃₇Hf₃₄Ti₂₉ oxide", "nominal_atomic_percent": {"Hf": 12.08, "Lu": 13.14, "O": 64.48, "Ti": 10.3}, "how_its_cells_were_made": "The learned potential PET-MAD-S 1.6 cooled 6 melts of about 99 atoms (starting temperature 4200 to 4500 K) at 92 to 98 K/ps, with its pressure corrected to DFT's, to 45% of their starting temperature, and then to 300 K in a few ps. VASP, in r²SCAN+rVV10 without spin, then relaxed each glass's atoms and volume at 0 K. Springs kept the hot anions from pairing. So fast a quench leaves more disorder than a real glass has, and the composition may really crystallise or unmix.", "cell": "Number 1 of 6. One cell's values scatter about the glass's.", "atoms_in_the_cell": {"Hf": 12, "Lu": 14, "O": 65, "Ti": 10}, "structure": {"method": "A learned potential's quench, last relaxed in r²SCAN+rVV10 by our DFT code.", "cubic_cell_side_angstrom": 10.904, "positions_angstrom": {"Hf": [[4.83, 10.62, 0.93], [7.33, 1.16, 2.23], [9.09, 7.37, 8.37], [2.57, 9.86, 3.23], [3.34, 8.46, 6.11], [1.51, 6.53, 7.99], [5.14, 5.5, 1.26], [0.33, 5.12, 10.71], [1.92, 1.97, 5.38], [10.13, 4.31, 6.16], [1.8, 2.9, 8.48], [7.36, 8.79, 2.31]], "Lu": [[0.21, 8.31, 0.13], [1.14, 10.06, 8.31], [0.06, 7.86, 5.13], [7.2, 8.46, 6.0], [5.46, 0.37, 4.88], [10.77, 2.91, 3.09], [2.16, 5.38, 2.6], [4.13, 2.59, 2.83], [9.25, 0.72, 5.13], [4.57, 3.05, 6.94], [5.21, 6.93, 8.56], [5.5, 2.5, 10.09], [7.53, 3.96, 3.97], [9.33, 2.45, 8.98]], "O": [[3.96, 6.61, 2.59], [3.79, 2.8, 8.89], [9.73, 4.68, 4.14], [8.03, 3.62, 6.08], [2.51, 3.54, 6.69], [7.13, 10.22, 8.7], [9.25, 8.19, 6.56], [5.44, 0.97, 7.11], [3.52, 9.06, 1.31], [1.99, 8.2, 9.58], [4.35, 6.36, 10.49], [10.8, 3.38, 7.78], [10.78, 6.66, 9.3], [9.06, 1.1, 7.27], [2.07, 8.34, 4.52], [0.57, 2.49, 10.21], [10.72, 0.91, 2.0], [1.8, 6.6, 0.66], [4.66, 8.76, 9.75], [5.55, 1.73, 1.18], [1.25, 8.37, 6.96], [3.39, 6.85, 7.54], [8.4, 10.53, 3.09], [0.4, 4.34, 1.63], [9.02, 5.43, 7.5], [2.02, 3.32, 3.68], [0.87, 9.19, 2.13], [1.67, 0.42, 4.2], [6.36, 4.43, 10.86], [1.49, 1.15, 7.38], [7.17, 2.23, 8.78], [1.73, 4.87, 9.23], [8.27, 4.92, 2.13], [3.22, 9.99, 7.68], [5.64, 4.75, 3.19], [10.8, 2.44, 5.24], [1.13, 10.54, 10.45], [5.93, 10.44, 2.72], [7.02, 5.93, 5.12], [6.98, 10.18, 0.61], [4.76, 0.44, 9.92], [0.5, 5.9, 6.36], [4.43, 6.95, 5.21], [7.37, 10.68, 5.79], [8.73, 2.14, 3.5], [9.05, 7.76, 3.23], [3.99, 2.01, 5.06], [9.36, 9.34, 1.01], [7.14, 6.99, 7.66], [10.01, 9.14, 9.16], [6.45, 8.31, 4.06], [4.0, 9.84, 4.74], [8.14, 2.42, 0.79], [3.66, 4.14, 1.41], [6.22, 2.08, 3.68], [0.5, 6.49, 3.44], [9.38, 4.36, 10.15], [7.92, 7.97, 9.96], [3.47, 0.59, 2.2], [9.45, 0.62, 10.15], [10.4, 9.92, 4.49], [5.68, 4.78, 7.58], [10.07, 6.54, 0.88], [5.34, 8.8, 7.1], [6.38, 7.13, 1.79]], "Ti": [[10.25, 10.05, 2.65], [3.2, 7.76, 10.89], [7.26, 5.23, 6.79], [5.46, 6.67, 3.84], [7.28, 0.73, 7.6], [4.82, 10.09, 8.49], [0.09, 0.92, 0.13], [8.35, 9.69, 10.2], [8.09, 4.18, 0.52], [9.8, 6.18, 2.68]]}}, "density": {"method": "The volume that VASP's r²SCAN+rVV10 gave after the learned potential's quench.", "known_error": "It was 4% from the measured density (root mean square) in 45 oxide glasses and dense films.", "g_per_cm3": 7.83}, "thermal_conductivity": {"method": "Calculated by the harmonic theory of Allen and Feldman, in r²SCAN+rVV10 without spin, by our plane-wave PAW DFT code. That relaxed the cell's atoms again at its volume, to 0.003 eV/Å, and found its force constants by perturbation theory, at 500 eV and Γ. They were interpolated to 4×4×4 wavevectors, with the long-ranged forces of the Born charges. A mode's diffusivity sums its couplings to the others by the heat flux, and we gave that sum's delta function a Gaussian's standard deviation of 1.1 meV, which is four spacings of the lower half of the modes. The modes have Bose–Einstein statistics, and the structure is frozen at every temperature. Anharmonicity, the long free paths of sound waves, any electrons' heat and a film's interfaces are left out.", "known_error": "It usually reads low, and it failed its check on films. For about 55 bulk oxide glasses at room temperature, it gave a median 0.8 of the measured value, and 0.65 to 1.1 for eight in ten. About a quarter of those were measured as diffusivities, which we multiplied by our own heat capacities. For 19 oxide and nitride films the median was 0.8 too, but that range was 0.5 to 1.6, and it predicted the changes between one laboratory's films no better than assuming none. In–Zn and In–Ga–Zn oxides read 0.45 to 0.75, and no oxide of Hf or Zr could be checked. Other temperatures are nearly unchecked, and the cold values can be much lower still, as Si₃N₄'s was at 100 K.", "at_300_k_w_per_m_k": 0.737, "along_x_y_and_z_at_300_k_w_per_m_k": [0.746, 0.724, 0.741], "by_temperature_w_per_m_k": {"100 K": 0.354, "150 K": 0.492, "200 K": 0.599, "250 K": 0.679, "300 K": 0.737, "400 K": 0.81, "500 K": 0.851, "600 K": 0.875}}, "dielectric_response": {"method": "Perturbation theory in r²SCAN+rVV10 by our DFT code, on a shifted 2×2×2 mesh, with the ions' part from the harmonic modes at Γ. One soft mode can dominate that part in a cell.", "known_error": "These weren't themselves checked against measurements. In 356 oxide cells both constants were a median 2% above those of a method in VASP, whose static constant erred by about 25% against measured oxides. That one was 1.6 to 1.8 times too high for five of nine films with much La or Zr, and only 0.4 to 0.6 of the four highest measured constants, those of Nb₂O₅, SrTa₂O₆, LaLuO₃ and a bismuth borate.", "electronic_dielectric_constant": 4.29, "static_dielectric_constant": 17.7, "mean_born_charges_e": {"Hf": 5.05, "Lu": 3.75, "O": -2.41, "Ti": 4.38}}, "run_times": ["r²SCAN+rVV10 relaxation, perturbation theory with a field and Allen–Feldman sums in our DFT code (101 atoms): 823 s on 16 vCPUs (AMD EPYC)."]}